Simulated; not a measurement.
{"formula": "Sc2Se2S", "space_group": "C2/m", "property": "point defect", "of": {"defect": "F on S's site"}, "method": {"name": "r²SCAN supercell at one k-point, searched from several starting structures in PBEsol, corrected for its size, and set against HSE06's band edges", "program": "VASP 6.6.1, with our DFT code for the band edges and the permittivity, and pydefect 0.10.1 for the correction"}, "notes": ["Charges from +1 to −1 were calculated, in a supercell of 50 atoms whose images lie 10.5 Å apart. There, at one mean-value k-point, away from Γ, VASP relaxed ten defect structures with PBEsol, and then, with r²SCAN, the best at each charge that the defect held. A relaxation stops, often at its first step in the second functional, once it is predicted to gain under 4 meV more in the first or 8 meV in the second, and that gain is counted. One that runs out of steps may have up to 50 meV left. The size correction (after Kumagai and Oba) uses a static permittivity of 21 to 25 by axis.", "Only the nearest neighbours are listed, so longer bonds may be left out."], "caution": "Some of these results are doubtful; see the notes after them.", "structure": {"cell": {"a": 6.524, "b": 11.458, "c": 6.487, "beta": 107.19}, "sites": [["Sc", "2a", 0, 0, 0], ["Sc", "2d", 0, 0.5, 0.5], ["Sc", "4g", 0, 0.3376, 0], ["Se", "8j", 0.2422, 0.164, 0.252], ["S", "4i", 0.2746, 0, 0.7685]], "relaxed_in": "r²SCAN", "starting_structure": "a calculated one, made by putting other elements into a structure from the Materials Project or the Crystallography Open Database and relaxing it with the learned potential PET-OMat"}, "values": {"host_band_gap_eV": 1.53, "stable_charges": [1, 0], "transition_levels": [{"charges": "+1/0", "above_valence_band_eV": 1.52, "below_conduction_band_eV": 0.01, "kind": "shallow donor"}], "formation_energy_with_fermi_level_at_valence_band_top_eV": {"+1": -0.42, "0": 1.09}, "formation_energy_with_fermi_level_in_mid_gap_eV": 0.34, "growth_for_these_energies": {"favours_the_defect": "most", "chemical_potentials_from_elements_at_0_K_eV": {"F": -4.8, "S": -1.92}, "in_equilibrium_with": ["the phases into which the crystal would decompose, in its place", "solid Sc₂S₃ from the Materials Project", "solid ScF₃ from the Materials Project", "solid Sc₃S₄ (structure by analogy)"]}}, "ground_state": {"method": "r²SCAN", "program": "our DFT code", "energy_above_hull_meV_per_atom": 8, "magnetic_order": "none"}, "notes_on_the_results": {"notes": ["Aligned by the mean electrostatic potential, HSE06's valence-band top lies 0.23 eV below r²SCAN's, and its conduction-band bottom 0.28 eV above r²SCAN's, whose gap is 1.02 eV with the supercell's settings. Unless it is said below, a deep level stays put while those edges move, so its depth changes by that edge's shift.", "The level (+1/0) is shallow: no deeper state of its electron was found by a search that began in PBEsol, and a hydrogen-like model with a calculated band mass of 0.46 free-electron masses binds it by roughly 0.012 eV.", "At a charge of +1, it has 3 Sc at 2.15 to 2.36 Å, where S had 4 Sc at 2.56 to 2.66 Å (of which 1 Sc is now 3.53 Å away), and lies 0.6 Å off the site.", "These energies put the crystal 8 meV per atom above its competing phases of other formulas, which is within the functional's error, so it is taken as level with them, which narrows the chemical potentials' range or fixes them.", "At a charge of −1 the extra electrons spread widely from each of the search's usual starting structures that settled in PBEsol, whose conduction band lies too low. So four distorted starting structures were relaxed again at a k-point where that band lies 0.39 eV higher. None gave a settled structure with those electrons localised in the gap. A DX centre isn't ruled out.", "F₂ is taken as no richer than at 1000 K and 1 bar, and all else is at 0 K. With the Fermi level less than 0.42 eV above the valence-band top its energy is below zero, so it would form until it had pushed the Fermi level back.", "The remaining notes are on the crystal's structure and ground state.", "At its size, the gap in r²SCAN is typically 20 to 40% too narrow, by our tests, and can be under half the real one."], "on_the_method": {"known_error": "Twenty donors' levels were 0.15 eV from measured ones on average, but the seven deeper than 0.1 eV were 0.4 off and the worst 1.4; formation energies were 0.5 eV off for Schottky and Frenkel pairs, nearly all in halides, and a like calculation of neutral oxygen vacancies was 0.8 eV off."}}, "run_times": {"this_property": ["Our DFT code, r²SCAN single point (10 atoms, 36 k-points): 5 s on 4 vCPUs (AMD EPYC 9R45).", "Our DFT code, HSE06 single point with band energies (10 atoms, 80 k-points, bands at 2 k-points): 2.6 min on 16 vCPUs (Intel Xeon).", "Our DFT code, r²SCAN single point with band energies (10 atoms, 100 k-points, bands at 4 k-points): 13 s on 4 vCPUs (Intel Xeon 6975P-C).", "Our DFT code, r²SCAN DFPT Γ-point phonons, permittivity and Born charges with their ground state (10 atoms, 80 k-points, further k-points of its own for the field's response): 3.5 min on 4 vCPUs (Intel Xeon Gold 6455B).", "pydefect, finite-size charge corrections, 9 runs: 2 to 4 s each on 4 vCPUs (AMD EPYC), summing to 25 s.", "Its runs, timed or not, include those on the perfect crystal, and any on an element, but not those behind its hull of competing phases."]}}